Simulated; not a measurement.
{"formula": "CaPb2UO6", "space_group": "P2_1/c", "property": "surface energy and band edges", "of": {"face": "(1 0 -1)", "termination": "O, with O at 0.80 Å beneath it as cut"}, "method": {"name": "r²SCAN on a slab, with HSE06 for the band edges that are marked so", "program": "dft", "known_error": "In our tests on ten faces, ionisation energies were on average 0.4 eV off in HSE06 and 0.8 in r²SCAN, and up to 1.1 and 1.7 too low (MgO), and seven faces' affinities 0.3 and 0.4 eV off on average, and up to 0.9 and 1.2; the surface energy is untested."}, "notes": ["The cut isn't flat, but goes round some atoms.", "The slab is bare and stoichiometric. A learned potential (PET-OMat) chose its cut and starting positions, from which r²SCAN relaxed it, with its middle held. A reconstruction may have been missed.", "The remaining notes are on the crystal's structure and ground state.", "Where empty 5f levels set the gap, that in r²SCAN can be far narrower than a hybrid functional's, and we haven't tested it against measurement.", "With spin–orbit coupling a gap in r²SCAN is usually too narrow, so it needn't be nearer the real one than the gap without."], "caution": "Some of these results are doubtful; see the notes after them.", "structure": {"cell": {"a": 5.872, "b": 6.17, "c": 10.459, "beta": 123.87}, "sites": [["Ca", "2a", 0, 0, 0], ["Pb", "4e", 0.2437, 0.0493, 0.731], ["U", "2d", 0.5, 0, 0.5], ["O", "4e", 0.1674, 0.1692, 0.4771], ["O", "4e", 0.279, 0.727, 0.4518], ["O", "4e", 0.355, 0.0441, 0.2601]], "relaxed_in": "r²SCAN", "starting_structure": "a calculated one from the Materials Project", "slab": {"atoms": 60, "thickness_A": 17.6, "surface_cell": {"a": 6.17, "b": 8.68, "gamma": 90.0}}}, "values": {"surface_energy_J_per_m2": 0.6, "ionisation_energy_eV": 5.67, "electron_affinity_eV": 3.76, "ionisation_energy_hse06_eV": 6.17, "electron_affinity_hse06_eV": 2.88, "gap_at_face_eV": 1.91, "tensile_surface_stress_averaged_over_directions_N_per_m": 0.2, "outer_atoms_move_out_from_slab_middle_A": {"O": -0.22}}, "ground_state": {"method": "r²SCAN", "program": "dft", "energy_above_hull_meV_per_atom": 61, "magnetic_order": "none"}, "notes_on_the_results": {"notes": ["Relaxing forms new Pb–O bonds of 2.20 Å in place of severed ones.", "It moves Pb atoms by up to 1.4 Å, so the values are of a face that has rearranged, and may no longer end as it was cut.", "The band edges in HSE06 rest on its gap for the crystal, of 3.29 eV. Spin–orbit coupling, which is left out, may narrow this gap, as it does those of UO₃'s forms by 0.4 to 1.0 eV (Wei et al., 2025). Without it, HSE06's gaps for four of those are 0.3 to 1.3 eV wider than the measured ones.", "The cut breaks 11.2 Pb–O (2.38 to 2.55 Å) and 7.5 Ca–O (2.33 to 2.41 Å) bonds per nm², besides 3.7 Pb–O (2.90 Å) contacts, for the two new faces together.", "The values leave out spin–orbit coupling, which takes the crystal's gap from 1.91 to 1.69 eV, and can move both band edges."]}, "run_times": {"this_property": ["The learned potential PET-OMat, first guess at the structure, which DFT may not use (20 atoms): 6 s on 4 vCPUs (AMD EPYC).", "The learned potential PET-OMat, screening and relaxations of candidate slabs, 4 runs (at most 128 atoms): from 82 s (1 face) to 11 min (14 faces) on 16 vCPUs, summing to 18 min.", "r²SCAN relaxation in a fixed cell, 6 runs (cell with vacuum): from 19 s (40 atoms, 6 k-points, 8 steps) to 71 s (60 atoms, 6 k-points, 10 steps) on 16 vCPUs, summing to 5.3 min.", "r²SCAN single point, 6 runs (cell with vacuum): from 36 s (40 atoms, 16 k-points) to 83 s (60 atoms, 12 k-points) on 16 vCPUs (Intel Xeon), summing to 6.0 min.", "r²SCAN single point, 6 runs: from 15 s (20 atoms, 48 k-points) to 80 s (40 atoms, 6 k-points, cell with vacuum) on 4 vCPUs (Intel Xeon), summing to 4.4 min.", "r²SCAN single point with band energies, 3 runs (60 atoms, cell with vacuum): from 91 s (12 k-points, bands at 16 k-points) to 2.7 min (12 k-points, bands at 29 k-points) on 16 vCPUs (Intel Xeon), summing to 6.5 min.", "r²SCAN single point with band energies, 2 runs (20 atoms, bands at 1 k-point): 7 s (24 k-points) and 26 s (36 k-points) on 4 vCPUs.", "HSE06 single point with band energies (20 atoms, 36 k-points, bands at 3 k-points): 3.4 min on 16 vCPUs (Intel Xeon).", "HSE06 single point, 3 runs (40 atoms, cell with vacuum): from 11 min (6 k-points) to 20 min (4 k-points) on 16 vCPUs (Intel Xeon), summing to 45 min.", "Together these used 23 vCPU-hours.", "These runs were for 3 cuts of its faces together."]}}